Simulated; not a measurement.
{"formula": "Hf3Rh2Ir", "space_group": "P-3m1", "property": "plasma frequency and Fermi velocity", "method": {"name": "r²SCAN", "program": "The DFT code and BoltzTraP2 26.3.1", "known_error": "In our tests on 28 metals, its plasma frequencies missed the measured ones by 13% in the median and were mostly too high, most of all in the magnets Fe and FeSn, at 1.7 and 2.6 times the measured."}, "notes": ["BoltzTraP2 interpolated the bands from 1675 irreducible k-points. The sums over the Fermi surface are at 300 K, without spin–orbit coupling. The plasma frequency is Drude's, unscreened. All electrons are taken to have one mean free path λ, which isn't calculated. Correlations that make electrons heavier are left out."], "structure": {"cell": {"a": 4.607, "c": 5.646}, "sites": [["Hf", "1a", 0, 0, 0], ["Hf", "2d", "1/3", "2/3", 0.3356], ["Rh", "2d", "1/3", "2/3", 0.8479], ["Ir", "1b", 0, 0, 0.5]], "relaxed_in": "r²SCAN", "starting_structure": "a calculated one from the Alexandria database"}, "values": {"plasma_frequency_eV": 5.28, "rms_fermi_velocity_1e5_m_per_s": 4.73, "resistivity_times_mean_free_path_1e-16_ohm_m2": 8.92, "lowest_plasma_frequency_eV": 5.14, "highest_plasma_frequency_eV": 5.55, "resistivity_times_mean_free_path_along_best_axis_1e-16_ohm_m2": 8.22, "resistivity_times_mean_free_path_along_worst_axis_1e-16_ohm_m2": 9.33}, "ground_state": {"method": "r²SCAN", "program": "dft", "energy_above_hull_meV_per_atom": 77, "magnetic_order": "none"}, "notes_on_the_results": {"notes": ["The plasma frequency is 5.14 eV in the ab plane and 5.55 along c, with a root mean square of 5.28. On their own k-mesh, these sums have 0.83 states per eV and atom at the Fermi level.", "The resistivity times λ is 9.33 × 10⁻¹⁶ Ω m² in the ab plane and 8.22 along c, with a harmonic mean of 8.92."]}, "run_times": {"this_property": ["r²SCAN single point with band energies, 2 runs (6 atoms, 525 k-points): 13 s (bands at 94 k-points) and 23 s (bands at 231 k-points) on 4 vCPUs (AMD EPYC).", "r²SCAN single point with band energies, 5 runs (6 atoms, 525 k-points): from 10 s (bands at 320 k-points) to 21 s (bands at 1,675 k-points) on 16 vCPUs (AMD EPYC), summing to 69 s.", "BoltzTraP2, band interpolation and Boltzmann transport, 4 runs (6 atoms, 6 bands): from 8 s (94 irreducible k-points) to 31 s (1,675 irreducible k-points) on 4 vCPUs (AMD EPYC), summing to 57 s.", "Together these used 25 vCPU-minutes."]}}